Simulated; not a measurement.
{"formula": "ZnS", "space_group": "P3m1", "property": "orbital make-up of the electronic states", "method": {"name": "r²SCAN, with Löwdin's projections of the states", "program": "our DFT code", "known_error": "In our tests on 61 crystals, our DFT code and VASP agreed within 0.05 eV on a centre and 1 point on a share nine times in ten, but another choice of orbitals often changes a share by 10 to 60% of itself, and typically moves a centre by 0.1 eV, or by 0.3 for an early metal's d and 0.7 for a metal's p."}, "notes": ["Our DFT code projects the states on free atoms' orbitals, made orthogonal by Löwdin's method, and our own script averages over energy, so counts and shares are approximate.", "A shell's centre is the mean energy of the middle 80% of its filled states, over all its element's atoms, and its marks are the means around their 10% and 90% points. Its count includes its share of the bonds, so a formally empty shell has one too.", "In our tests against measurement (in arXiv:1505.05245 and arXiv:2007.11150), r²SCAN put the d states of Zn and Cd 1.6 to 3.2 eV too high.", "Energies are from the valence-band top, and states are counted down to −17 eV. A shell may have gaps between its marks, so its centre is a mean and needn't be a level. Weight in a distant band can pull a mark far out, and the centre too.", "The shares of the highest filled and the lowest empty state are means over any states that are degenerate with them. Those within 0.3 eV can differ, since a flatter band nearby can outweigh that state.", "The remaining notes are on the crystal's structure and ground state.", "The gap in r²SCAN is typically 20 to 30% too narrow, by our tests."], "caution": "Some of these results are doubtful; see the notes after them.", "structure": {"cell": {"a": 3.81, "c": 74.733}, "sites": [["Zn", "1a", 0, 0, 0], ["Zn", "1a", 0, 0, 0.0834], ["Zn", "1a", 0, 0, 0.1668], ["Zn", "1a", 0, 0, 0.2917], ["Zn", "1a", 0, 0, 0.4584], ["Zn", "1a", 0, 0, 0.5833], ["Zn", "1a", 0, 0, 0.7084], ["Zn", "1a", 0, 0, 0.8333], ["Zn", "1b", "1/3", "2/3", 0.0417], ["Zn", "1b", "1/3", "2/3", 0.2084], ["Zn", "1b", "1/3", "2/3", 0.3333], ["Zn", "1b", "1/3", "2/3", 0.4167], ["Zn", "1b", "1/3", "2/3", 0.5416], ["Zn", "1b", "1/3", "2/3", 0.6251], ["Zn", "1b", "1/3", "2/3", 0.7917], ["Zn", "1b", "1/3", "2/3", 0.9167], ["Zn", "1c", "2/3", "1/3", 0.1251], ["Zn", "1c", "2/3", "1/3", 0.2501], ["Zn", "1c", "2/3", "1/3", 0.375], ["Zn", "1c", "2/3", "1/3", 0.5], ["Zn", "1c", "2/3", "1/3", 0.6667], ["Zn", "1c", "2/3", "1/3", 0.7501], ["Zn", "1c", "2/3", "1/3", 0.875], ["Zn", "1c", "2/3", "1/3", 0.9584], ["S", "1a", 0, 0, 0.0312], ["S", "1a", 0, 0, 0.1146], ["S", "1a", 0, 0, 0.198], ["S", "1a", 0, 0, 0.3229], ["S", "1a", 0, 0, 0.4896], ["S", "1a", 0, 0, 0.6146], ["S", "1a", 0, 0, 0.7397], ["S", "1a", 0, 0, 0.8646], ["S", "1b", "1/3", "2/3", 0.073], ["S", "1b", "1/3", "2/3", 0.2396], ["S", "1b", "1/3", "2/3", 0.3645], ["S", "1b", "1/3", "2/3", 0.448], ["S", "1b", "1/3", "2/3", 0.5729], ["S", "1b", "1/3", "2/3", 0.6563], ["S", "1b", "1/3", "2/3", 0.8229], ["S", "1b", "1/3", "2/3", 0.948], ["S", "1c", "2/3", "1/3", 0.1564], ["S", "1c", "2/3", "1/3", 0.2813], ["S", "1c", "2/3", "1/3", 0.4063], ["S", "1c", "2/3", "1/3", 0.5312], ["S", "1c", "2/3", "1/3", 0.6979], ["S", "1c", "2/3", "1/3", 0.7813], ["S", "1c", "2/3", "1/3", 0.9062], ["S", "1c", "2/3", "1/3", 0.9896]], "relaxed_in": "r²SCAN", "starting_structure": "a calculated one from the Materials Project"}, "values": {"filled_shells": {"Zn 3d": {"electrons_per_atom": 10.0, "centre_eV": -6.13, "lower_mark_eV": -6.5, "upper_mark_eV": -5.2}, "S 3p": {"electrons_per_atom": 5.2, "centre_eV": -2.62, "lower_mark_eV": -5.8, "upper_mark_eV": -0.8}}, "shares_within_0.3_eV_of_the_valence_band_top_percent": {"S 3p": 88, "Zn 3d": 10, "the rest": 2}, "shares_within_0.3_eV_of_the_conduction_band_bottom_percent": {"S 3p": 5, "the rest": 95}, "shares_of_the_highest_filled_state_percent": {"S 3p": 89, "Zn 3d": 10, "the rest": 1}, "shares_of_the_lowest_empty_state_percent": {"the rest": 100}}, "ground_state": {"method": "r²SCAN", "program": "our DFT code", "energy_above_hull_meV_per_atom": 0, "magnetic_order": "none"}, "notes_on_the_results": {"notes": ["The rest of the states lies in shells that aren't named, such as most elements' outer s, or in no orbital, as between the atoms. At the conduction-band bottom it is so large that the named shells are a poor description. Most metals' empty p shells aren't projected on, so their neighbours' counts and shares take in part of that weight."]}, "run_times": {"this_property": ["Our DFT code, r²SCAN single point with density of states (48 atoms, 192 k-points, 867-point k-mesh for the density of states): 14 min on 16 vCPUs (Intel Xeon)."]}}